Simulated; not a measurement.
{"formula": "SbOF", "space_group": "P2_1/c", "property": "Bader charges", "method": {"name": "r²SCAN+rVV10, with Bader's analysis of the density", "program": "our DFT code", "known_error": "In our tests on over 100 crystals, our DFT code's and VASP's mean charges of an element differed by 0.01 e in the median, and by about 0.3 e at most, in perchlorates, where our DFT code's match a calculation with all the electrons."}, "notes": ["A Bader charge is not an oxidation state: in a salt it's usually smaller, and in an alloy it also counts how the atoms share the space.", "Our own script averages the atoms' charges, and gives any maximum of the density on a bond between two like atoms of a non-metal or metalloid to those atoms.", "The values leave out spin–orbit coupling.", "The remaining notes are on the crystal's structure and ground state.", "The gap in r²SCAN+rVV10 is typically 20 to 30% too narrow, by our tests."], "caution": "The crystal's structure or ground state is in some doubt; see the notes after the results.", "structure": {"cell": {"a": 6.433, "b": 4.58, "c": 6.356, "beta": 103.05}, "sites": [["Sb", "4e", 0.2162, 0.0648, 0.1959], ["O", "4e", 0.033, 0.2088, 0.8774], ["F", "4e", 0.3175, 0.7135, 0.9695]], "relaxed_in": "r²SCAN+rVV10", "starting_structure": "a calculated one from the Alexandria database"}, "values": {"mean_charges_e": {"Sb": 2.09, "O": -1.29, "F": -0.8}, "mean_basin_volumes_Å3": {"Sb": 18.6, "O": 12.7, "F": 14.4}}, "ground_state": {"method": "r²SCAN+rVV10", "program": "our DFT code", "energy_above_hull_meV_per_atom": 25, "magnetic_order": "none"}, "notes_on_the_results": {"notes": ["The remaining notes are on the crystal's structure and ground state.", "The crystal lies 25 meV per atom above another structure of this formula, a measured one (COD 1528321) in space group Pnma, whose strongest bonds, judged by their lengths, form chains."]}, "run_times": {"this_property": ["Our DFT code, r²SCAN+rVV10 single point with Bader charges (12 atoms, 200 k-points): 5 s on 16 vCPUs (AMD EPYC)."]}}